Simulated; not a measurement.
{"formula": "Na3LiCr2S6", "space_group": "C2/m", "property": "magnetic ground state among collinear orders", "method": {"name": "r²SCAN", "program": "dft", "known_error": "On metals of V to Ni other than oxides and halides in our tests, it told rightly whether a magnet has a net moment or is an antiferromagnet in 82 of 96, made strong magnets' net moments 14% too large on average, and gave moments to 13 of 22 that have no magnetic order. Its competing phases and elements may have used any of our builds. Put on one zero, their energies agreed within 0.13 meV per atom in nine of ten, but about one magnetic run in fifty ended in another state."}, "notes": ["The moments are spins alone, and a site's is that within a sphere whose radius is about 0.4 of its atom's shortest bond.", "A label such as S1 counts that element's sites, in the structure's order.", "The polarisation is averaged over about 0.1 eV.", "Moments that are too large can reverse the polarisation's sign, as they do in iron.", "In our tests r²SCAN made most magnetic metals' net moments too large, a few by over half. A weak moment can be several times too large, and even a large one may not be real.", "Without a U, r²SCAN can turn an insulating sulfide or selenide with moments into a metal, as r²SCAN did GaV₄S₈ in our tests, though most such metals had no gap in HSE06 either."], "caution": "Some of these results are doubtful; see the notes after them.", "structure": {"cell": {"a": 6.203, "b": 10.771, "c": 6.812, "beta": 107.85}, "sites": [["Na", "2a", 0, 0, 0], ["Na", "4g", 0, 0.343, 0], ["Li", "2d", 0, 0.5, 0.5], ["Cr", "4h", 0, 0.1677, 0.5], ["S", "4i", 0.2082, 0, 0.7034], ["S", "8j", 0.2503, 0.1809, 0.2945]], "relaxed_in": "r²SCAN", "starting_structure": "a calculated one from the Alexandria database"}, "values": {"magnetic_order": "ferromagnetic", "kind_of_order_is_decided_in_this_method": true, "net_moment_μB_per_formula_unit": 4.01, "magnetisation_T": 0.22, "site_moments_μB": {"Cr": 2.51, "S1": -0.19, "S2": -0.2}, "spin_polarisation_at_fermi_level_percent": 89, "list_of_orders": [{"order": "parallel spins", "energy_meV_per_magnetic_atom": 0}, {"order": "spins opposed in none of the Cr–Cr pairs at 3.57 Å, none at 3.61 Å and half at 6.81 Å", "energy_meV_per_magnetic_atom": 11.0}, {"order": "spins opposed in none of the Cr–Cr pairs at 3.57 Å, none at 3.61 Å and all at 6.81 Å", "energy_meV_per_magnetic_atom": 18.7}, {"order": "spins opposed in none of the Cr–Cr pairs at 3.57 Å, all at 3.61 Å and none at 6.81 Å", "energy_meV_per_magnetic_atom": 90}, {"order": "spins opposed in all of the Cr–Cr pairs at 3.57 Å, none at 3.61 Å and half at 6.81 Å", "energy_meV_per_magnetic_atom": 116}]}, "ground_state": {"method": "r²SCAN", "program": "dft", "energy_above_hull_meV_per_atom": 118}, "notes_on_the_results": {"notes": ["By their coarse meshes of k-points, the list's energies can be several meV off.", "This is the lowest state found from 14 collinear starts. The list's distances and energies, per Cr, are from rougher runs with fewer k-points, on the structure relaxed from parallel spins. With the two compared states relaxed and with the full k-points, the best other state of short period (spins opposed in none of the pairs at 3.57 Å, none at 3.61 Å and all at 6.81 Å) lies 16.2 meV per Cr higher. An order that turns over less often, as with two layers up and two down, or unevenly, as with one spin in four, lies closer to parallel spins, at +9.4 meV per Cr with the full k-points, but isn't counted as the best other state. The list leaves out further states, from +98 up.", "It isn't a half-metal: the minority spin has a gap of 2.31 eV, but the bands that touch have opposite spins."]}}